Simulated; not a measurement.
{"formula": "Lu2NBr3", "space_group": "C2/m", "property": "electric field gradients and quadrupole couplings", "method": {"name": "r²SCAN+rVV10", "program": "dft", "known_error": "In our tests on 74 crystals, 83 quadrupole couplings of various elements lay typically 10% from the measured ones, and within 25% four times in five, though small ones can be far off."}, "notes": ["The gradients are for atoms at rest. Vzz is the tensor's principal value of largest size. A coupling is the size of eQVzz/h, for the isotope's tabulated quadrupole moment Q (Stone, IAEA, INDC(NDS)-0833, 2021). A site's number counts its element's sites in the structure's order.", "Spin–orbit coupling is left out, which can move the gradients at and beside Lu. In our tests it moved some heavy elements' by next to nothing, and Bi's in Bi₂Se₃ by over half.", "The remaining notes are on the crystal's structure and ground state.", "The gap of a halide in r²SCAN+rVV10 is typically 25 to 35% too narrow, by our tests."], "caution": "Some of these results are doubtful; see the notes after them.", "values": {"sites": {"Lu1": {"Vzz_1e21_V_per_m2": 29.2, "asymmetry": 0.48, "isotope": "175Lu", "quadrupole_coupling_size_MHz": 2465, "highest_NQR_line_MHz": 516}, "Lu2": {"Vzz_1e21_V_per_m2": -24.6, "asymmetry": 0.85, "isotope": "175Lu", "quadrupole_coupling_size_MHz": 2078, "highest_NQR_line_MHz": 410}, "N": {"Vzz_1e21_V_per_m2": 1.95, "asymmetry": 0.35, "isotope": "14N", "quadrupole_coupling_size_MHz": 0.963, "highest_NQR_line_MHz": 0.808}, "Br1": {"Vzz_1e21_V_per_m2": 6.43, "asymmetry": 0.64, "Vzz_axis": "at 32° to its shortest bond (to Lu)", "isotope": "79Br", "quadrupole_coupling_size_MHz": 48.0, "highest_NQR_line_MHz": 25.6}, "Br2": {"Vzz_1e21_V_per_m2": 9.82, "asymmetry": 0.1, "Vzz_axis": "at 48° to its shortest bond (to Lu)", "isotope": "79Br", "quadrupole_coupling_size_MHz": 73.3, "highest_NQR_line_MHz": 36.7}, "Br3": {"Vzz_1e21_V_per_m2": 9.64, "asymmetry": 0.08, "Vzz_axis": "at 47° to its shortest bond (to Lu)", "isotope": "79Br", "quadrupole_coupling_size_MHz": 72.0, "highest_NQR_line_MHz": 36.0}}}, "structure": {"cell": {"a": 16.937, "b": 3.746, "c": 10.963, "beta": 122.76}, "sites": [["Lu", "4i", 0.0779, 0, 0.4576], ["Lu", "4i", 0.366, 0, 0.2148], ["N", "4i", 0.0746, 0, 0.6544], ["Br", "4i", 0.1649, 0, 0.015], ["Br", "4i", 0.2781, 0, 0.3838], ["Br", "4i", 0.454, 0, 0.7577]], "relaxed_in": "r²SCAN+rVV10", "starting_structure": "a calculated one from the Alexandria database"}, "ground_state": {"method": "r²SCAN+rVV10", "program": "dft", "energy_above_hull_meV_per_atom": 46, "magnetic_order": "none"}, "notes_on_the_results": {"notes": ["By Löwdin's projections, Br1's p orbital along the axis of Vzz holds 1.75 electrons, and the two across it 1.82 each on average; Br2's p orbital along the axis of Vzz holds 1.73 electrons, and the two across it 1.79 each on average; Br3's p orbital along the axis of Vzz holds 1.73 electrons, and the two across it 1.79 each on average. These counts move charge from anions to cations, so they compare only between sites with like neighbours, and to about 0.03 electron. In our tests an imbalance of under 0.2 electron followed the gradient poorly.", "Where the asymmetry is near 1, Vzz's sign and axis say little."]}, "run_times": {"this_property": ["r²SCAN+rVV10 single point with electric field gradients (12 atoms, 144 k-points): 13 s on 16 vCPUs (Intel Xeon).", "r²SCAN+rVV10 single point (12 atoms, 144 k-points): 19 s on 16 vCPUs (Intel Xeon).", "Together these used 8.5 vCPU-minutes."]}}